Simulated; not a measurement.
{"formula": "MgSeO4", "space_group": "Cmce", "property": "spin–orbit splittings at the band edges", "method": {"name": "r²SCAN with spin–orbit coupling", "program": "dft", "known_error": "In our tests on 11 semiconductors with no atom heavier than tellurium, r²SCAN's split-off energies were typically 5% under the measured ones (in Carrier and Wei, arXiv:cond-mat/0403409), while its gaps are usually too narrow, and its spin splittings have had only one test against measurement (Sakano et al., arXiv:1205.3005)."}, "notes": ["The bands, and so the gap, were made self-consistent with spin–orbit coupling, with no atom moved.", "The crystal has an inversion, which with time reversal keeps every level twofold, so no band's spins are split.", "Coordinates of k are in the reciprocal axes of the conventional cell.", "The remaining notes are on the crystal's structure and ground state.", "The gap in r²SCAN is typically 20 to 30% too narrow, by our tests."], "structure": {"cell": {"a": 6.677, "b": 13.315, "c": 6.311}, "sites": [["Mg", "8f", 0, 0.1072, 0.1345], ["Se", "8f", 0, 0.1296, 0.6023], ["O", "8f", 0, 0.0517, 0.8075], ["O", "8f", 0, 0.2413, 0.7043], ["O", "16g", 0.1879, 0.1099, 0.4395]], "relaxed_in": "r²SCAN", "starting_structure": "a guess, made by putting other elements into another crystal's structure, and relaxing or resizing it with learned potentials"}, "values": {"r²SCAN_gap_without_the_coupling_eV": 3.96, "r²SCAN_gap_with_the_coupling_eV": 3.96, "valence_top_at": "near k = (0, 0, 0.42)", "conduction_bottom_at": "Γ", "valence_spin_splitting_meV": 0, "valence_spin_splitting_coefficient_α_eV_Å": 0, "conduction_spin_splitting_meV": 0, "conduction_spin_splitting_coefficient_α_eV_Å": 0}, "ground_state": {"method": "r²SCAN", "program": "dft", "energy_above_hull_meV_per_atom": 59, "magnetic_order": "none"}, "notes_on_the_results": {"notes": ["Without the coupling, neither edge is a threefold level that lies clear of the other bands, so no split-off energy is given.", "The remaining notes are on the crystal's structure and ground state.", "The crystal lies 59 meV per atom above another structure of this formula, one from the Materials Project in space group Cmcm."]}, "run_times": {"this_property": ["r²SCAN+SOC single point with band energies (24 atoms, 36 k-points, with a search for the band edges over many further k-points): 31 s on 16 vCPUs (Intel Xeon)."]}}